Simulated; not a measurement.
{"material": "amorphous SiO₂/largely crystalline HfO₂ with an oxide layer of B, at 10.9×10¹⁴ cations/cm²", "family": "thinner and thicker dipole layers between amorphous silica and largely crystalline hafnia", "design": {"dopant": "B", "codopant": null, "share": 50, "cations": 12}, "added_cations_1e14_per_cm2": {"B": 10.88}, "method": "Learned potentials made this structure. NEP89 quenched the two films, and PET-MAD relaxed them, and then, with every mass set to 25 u, melted the middle of the stack at 5000 K, held it at 3200 K for 4.5 ps, cooled it to 1400 K in 9 ps and then to 100 K, and relaxed it. r²SCAN at 500 eV (PAW, Γ point, dipole correction) then relaxed it for up to 12 steps, towards 0.12 eV/Å. Atoms tagged 0 stayed where the potentials put them, and those tagged 2 moved as one body. The undoped stacks' and crystalline oxides' values were calculated beforehand in the DFT code, with the same PAW files. A threshold shift is the vacuum step of a blank, which is the same stack with a layer of HfO₂, less this stack's. The blank's layer has as many cations as this one. What HSE06 adds to the blank is taken from a blank with eight. No cell was tested for whether bonds still join the silica to the hafnia.", "check_against_measurements": "At this dose the method failed its check. With La, Al and Y, mean shifts from the blank were 0.37 V off, where predicting no shift gives 0.29, though the three came out in the measured order. From the stack with no layer, which wasn't the check's zero, they were 0.20 V off. The measured values were interpolated or scaled from other doses, and the other elements and quantities are unchecked at this one. No measured shift was compared for B.", "limits": "There is no silicon channel, gate metal or fixed charge, and the layer was put at the interface by hand. The potentials have no explicit long-range electrostatics. PET-MAD's energies favour large dipoles more than r²SCAN's do, so it probably exaggerates differences between layers. The slab's free faces can set its gap. The melt's height is fixed by an assumed volume for each oxide, which the added thickness mostly repeats.", "note": "This is one small glass. Its step scatters from glass to glass by 0.6 to 1.2 V, depending on the layer, so only the mean of many is a prediction. A state's shares are as the DFT code divides it among the atoms, and another division would give other shares.", "zero_of_the_shifts": "The blank only adds HfO₂ to HfO₂, which should shift nothing, yet its vacuum step lies 0.41 ± 0.05 V from that of the stack with no layer, for an unknown cause. So the zero of these shifts is unsure by about that much, and those from the blank were mostly more negative than the measured ones. This layer's mean shift is negative from the blank and positive from the stack with no layer, so the calculation doesn't show which way it moves a threshold.", "threshold_shift_of_all_cells_V": {"mean": -0.184, "standard_error": 0.105, "cells": 127, "mean_from_the_stack_with_no_layer": 0.22}, "r2SCAN": {"vacuum_step_hafnia_less_silica_eV": -2.348, "slab_gap_eV": 3.888, "highest_filled_state_shares": {"Si": 0.02, "O": 0.95, "Hf": 0.0, "B": 0.02}, "lowest_empty_state_shares": {"Si": 0.0, "O": 0.39, "Hf": 0.6, "B": 0.01}, "threshold_shift_V": 0.894, "largest_force_left_eV_per_angstrom": 0.08, "dopants": {"B": {"effective_coordination_number": 2.95, "oxygen_bond_angstrom": 1.368, "share_of_its_oxygens_on_Si": 0.28, "share_of_its_oxygens_on_Hf": 0.48}}, "Si_O_Si_bridges": 44, "oxygens_on_one_Si": 8, "O_O_bonds": 0}, "structure_from_the_learned_potentials": {"cell_angstrom": [10.5, 10.5, 30.0], "elements": "Si O Si O O O O O O Si O O Si O O O Si O O O Si O O O Si O O O O O Si O Si Si Si Si Si Si O O O O O Si Si O O O Si O O Si O Si Si O O Si O Si O O O O Si O O O O O Si O O O O Hf O O O O Hf O O Hf O Hf Hf O O O O O Hf O Hf O Hf O Hf Hf Hf O Hf O Hf O Hf O Hf O O Hf O O Hf O Hf O O O O O O Hf Hf Hf Hf O O O O Hf O O O O O O O O O Hf O O O B O O B B O O O B O O O B O O B O B O B B B B O O O O B O", "tags": "110101100111101110000000111110101111000111001001001010011001101110010001122221121222121211112112111212122211222112112211121112211222222211112212111111111111111111111111111111", "positions_angstrom": [[9.146, 5.59, 11.301], [8.812, 0.938, 12.843], [9.562, 9.841, 6.671], [10.49, 8.286, 12.193], [8.583, 8.67, 6.063], [0.133, 4.96, 11.173], [0.803, 0.635, 13.866], [3.155, 3.699, 8.226], [9.185, 4.072, 5.966], [4.209, 6.711, 10.812], [0.067, 2.632, 12.222], [0.353, 0.184, 11.31], [8.153, 8.01, 9.74], [2.905, 9.26, 7.958], [4.121, 8.03, 9.88], [5.833, 3.555, 10.035], [2.954, 9.102, 9.55], [1.441, 1.63, 7.662], [7.373, 2.01, 6.145], [2.531, 6.176, 7.676], [7.741, 3.559, 6.597], [5.068, 5.57, 7.956], [2.299, 7.861, 5.735], [6.284, 1.317, 8.417], [10.398, 1.083, 12.581], [1.342, 2.974, 9.956], [9.398, 9.06, 9.835], [5.746, 6.172, 10.767], [6.503, 0.034, 12.161], [8.574, 0.166, 7.688], [6.846, 8.974, 12.394], [7.752, 3.458, 8.253], [3.95, 8.338, 13.175], [6.9, 2.539, 9.332], [6.287, 4.697, 11.129], [7.429, 1.352, 12.133], [7.122, 0.737, 7.16], [2.515, 6.272, 6.058], [0.587, 4.054, 7.681], [3.33, 10.49, 10.3], [6.639, 2.427, 13.052], [3.364, 5.535, 10.078], [2.121, 0.061, 5.757], [1.067, 1.28, 6.093], [9.439, 7.74, 13.3], [4.037, 5.784, 5.581], [10.129, 0.573, 5.758], [1.505, 8.622, 10.091], [3.575, 5.255, 8.51], [0.416, 9.106, 7.182], [7.895, 4.555, 11.229], [7.108, 8.424, 6.762], [9.006, 6.282, 12.757], [5.492, 5.781, 6.395], [1.964, 9.177, 6.632], [7.118, 8.387, 10.913], [5.566, 8.348, 13.136], [1.657, 3.068, 8.398], [7.347, 8.009, 8.321], [1.018, 3.618, 11.397], [8.866, 6.582, 10.043], [6.373, 9.893, 6.602], [3.556, 7.057, 12.243], [4.273, 2.656, 13.417], [0.176, 9.148, 10.839], [0.985, 2.749, 5.384], [1.237, 5.369, 5.51], [7.674, 1.84, 10.588], [6.233, 7.219, 6.129], [6.572, 4.59, 6.069], [0.334, 4.105, 6.081], [8.131, 8.695, 13.332], [9.026, 9.109, 16.153], [2.282, 8.077, 22.796], [0.519, 3.144, 24.611], [4.03, 6.964, 23.083], [5.776, 5.557, 22.597], [0.487, 1.425, 20.996], [4.132, 6.931, 20.966], [7.535, 0.337, 24.548], [5.716, 0.445, 20.501], [4.027, 3.148, 24.609], [0.525, 0.335, 24.554], [4.024, 1.713, 23.084], [7.297, 5.348, 15.99], [0.53, 6.961, 23.089], [9.043, 5.804, 20.496], [7.522, 3.146, 24.607], [9.502, 3.953, 19.969], [2.206, 1.435, 19.074], [5.963, 6.963, 18.595], [6.929, 4.408, 20.7], [9.273, 4.296, 24.184], [0.39, 9.418, 20.497], [5.794, 8.028, 20.194], [2.269, 0.3, 22.599], [9.157, 0.039, 20.434], [9.286, 9.516, 18.503], [5.742, 0.508, 17.322], [2.272, 4.296, 24.184], [2.328, 10.454, 20.456], [5.774, 2.828, 22.789], [0.296, 8.046, 18.9], [4.023, 5.587, 24.55], [0.52, 1.71, 23.082], [4.037, 8.396, 24.611], [5.717, 5.646, 17.178], [9.337, 6.74, 18.858], [5.776, 4.297, 24.178], [7.53, 8.396, 24.609], [5.781, 8.08, 22.788], [2.554, 5.765, 20.449], [4.007, 1.613, 20.895], [9.274, 5.556, 22.604], [3.842, 2.857, 19.105], [3.462, 8.202, 17.014], [9.284, 9.549, 24.18], [9.284, 8.078, 22.796], [4.56, 4.332, 18.028], [4.013, 1.802, 17.248], [7.276, 9.54, 20.568], [0.535, 8.393, 24.616], [5.523, 4.413, 12.524], [7.76, 2.932, 19.437], [0.539, 2.639, 19.299], [7.526, 1.712, 23.078], [5.783, 9.546, 24.179], [7.42, 6.944, 21.019], [4.216, 9.542, 20.809], [5.778, 0.304, 22.597], [7.522, 5.589, 24.556], [7.53, 6.963, 23.084], [4.027, 0.337, 24.553], [2.272, 2.824, 22.799], [9.279, 0.303, 22.593], [2.267, 5.552, 22.601], [4.5, 4.38, 20.781], [9.224, 1.56, 19.082], [2.125, 3.973, 19.681], [0.585, 6.544, 20.844], [0.524, 5.585, 24.561], [2.282, 9.546, 24.185], [7.524, 1.548, 21.001], [9.273, 2.831, 22.791], [2.846, 1.479, 11.993], [10.085, 8.246, 15.951], [3.372, 8.16, 14.665], [7.671, 0.211, 17.135], [8.668, 9.789, 17.278], [10.328, 3.21, 16.182], [0.348, 3.138, 17.424], [10.166, 7.634, 14.731], [2.322, 1.181, 15.616], [2.787, 8.055, 18.153], [0.372, 2.511, 15.145], [5.898, 1.91, 18.979], [4.587, 6.494, 15.841], [3.215, 0.214, 11.648], [4.552, 0.182, 15.749], [3.361, 9.726, 12.577], [8.105, 4.396, 16.494], [2.3, 9.141, 18.839], [5.484, 3.154, 13.035], [5.487, 9.741, 18.738], [5.714, 4.72, 21.257], [1.187, 1.44, 14.911], [3.172, 2.659, 12.58], [3.796, 7.581, 15.82], [2.311, 6.851, 18.719], [2.398, 3.757, 12.292], [7.628, 3.824, 17.684], [0.49, 8.028, 16.926], [3.563, 1.051, 16.141], [9.239, 3.983, 15.874]]}, "structure_after_r2SCAN": {"cell_angstrom": [10.5, 10.5, 30.0], "elements": "Si O Si O O O O O O Si O O Si O O O Si O O O Si O O O Si O O O O O Si O Si Si Si Si Si Si O O O O O Si Si O O O Si O O Si O Si Si O O Si O Si O O O O Si O O O O O Si O O O O Hf O O O O Hf O O Hf O Hf Hf O O O O O Hf O Hf O Hf O Hf Hf Hf O Hf O Hf O Hf O Hf O O Hf O O Hf O Hf O O O O O O Hf Hf Hf Hf O O O O Hf O O O O O O O O O Hf O O O B O O B B O O O B O O O B O O B O B O B B B B O O O O B O", "tags": "110101100111101110000000111110101111000111001001001010011001101110010001122221121222121211112112111212122211222112112211121112211222222211112212111111111111111111111111111111", "positions_angstrom": [[9.124, 5.62, 11.312], [8.765, 0.916, 12.793], [9.562, 9.841, 6.671], [10.415, 8.386, 12.167], [8.583, 8.67, 6.063], [0.111, 4.99, 11.182], [0.749, 0.652, 13.793], [3.155, 3.699, 8.226], [9.185, 4.072, 5.966], [4.179, 6.717, 10.812], [0.01, 2.664, 12.205], [0.322, 0.252, 11.225], [8.134, 8.029, 9.737], [2.905, 9.26, 7.958], [4.101, 8.04, 9.892], [5.819, 3.576, 10.021], [2.946, 9.119, 9.546], [1.441, 1.63, 7.662], [7.373, 2.01, 6.145], [2.531, 6.176, 7.676], [7.741, 3.559, 6.597], [5.068, 5.57, 7.956], [2.299, 7.861, 5.735], [6.284, 1.317, 8.417], [10.339, 1.106, 12.511], [1.33, 2.996, 9.961], [9.371, 9.085, 9.801], [5.719, 6.189, 10.787], [6.43, 0.059, 12.111], [8.574, 0.166, 7.688], [6.759, 9.0, 12.359], [7.752, 3.458, 8.253], [3.856, 8.368, 13.137], [6.882, 2.552, 9.319], [6.267, 4.711, 11.121], [7.378, 1.361, 12.115], [7.122, 0.737, 7.16], [2.515, 6.272, 6.058], [0.587, 4.054, 7.681], [3.338, 10.521, 10.259], [6.6, 2.413, 13.07], [3.352, 5.533, 10.078], [2.121, 0.061, 5.757], [1.067, 1.28, 6.093], [9.37, 7.821, 13.263], [4.037, 5.784, 5.581], [10.129, 0.573, 5.758], [1.492, 8.658, 10.096], [3.575, 5.255, 8.51], [0.416, 9.106, 7.182], [7.874, 4.587, 11.25], [7.108, 8.424, 6.762], [8.999, 6.333, 12.76], [5.492, 5.781, 6.395], [1.964, 9.177, 6.632], [7.079, 8.404, 10.895], [5.475, 8.398, 13.119], [1.657, 3.068, 8.398], [7.347, 8.009, 8.321], [0.986, 3.642, 11.392], [8.849, 6.608, 10.056], [6.373, 9.893, 6.602], [3.5, 7.059, 12.233], [4.235, 2.687, 13.447], [0.148, 9.204, 10.795], [0.985, 2.749, 5.384], [1.237, 5.369, 5.51], [7.649, 1.872, 10.589], [6.233, 7.219, 6.129], [6.572, 4.59, 6.069], [0.334, 4.105, 6.081], [8.029, 8.721, 13.311], [8.886, 9.331, 16.061], [1.95, 8.146, 22.733], [0.187, 3.213, 24.548], [3.699, 7.032, 23.02], [5.445, 5.626, 22.534], [0.129, 1.532, 20.927], [3.818, 7.008, 20.899], [7.203, 0.406, 24.485], [5.401, 0.514, 20.434], [3.695, 3.217, 24.547], [0.194, 0.404, 24.491], [3.693, 1.782, 23.022], [7.027, 5.472, 15.898], [0.199, 7.03, 23.027], [8.738, 5.901, 20.428], [7.191, 3.215, 24.544], [9.157, 4.056, 19.873], [1.866, 1.507, 19.006], [5.672, 7.034, 18.526], [6.564, 4.48, 20.637], [8.942, 4.365, 24.122], [0.075, 9.522, 20.45], [5.483, 8.095, 20.116], [1.938, 0.369, 22.537], [8.833, 0.148, 20.36], [8.983, 9.616, 18.444], [5.442, 0.581, 17.248], [1.941, 4.364, 24.122], [2.018, 10.535, 20.39], [5.443, 2.897, 22.727], [-0.016, 8.144, 18.871], [3.692, 5.656, 24.488], [0.189, 1.779, 23.02], [3.706, 8.465, 24.548], [5.451, 5.674, 17.154], [9.017, 6.848, 18.799], [5.444, 4.366, 24.116], [7.199, 8.465, 24.546], [5.45, 8.149, 22.725], [2.25, 5.826, 20.38], [3.68, 1.686, 20.834], [8.942, 5.625, 22.541], [3.511, 2.926, 19.053], [3.134, 8.271, 16.952], [8.952, 9.618, 24.117], [8.953, 8.147, 22.733], [4.248, 4.43, 18.057], [3.738, 1.909, 17.219], [6.969, 9.631, 20.513], [0.204, 8.462, 24.554], [5.5, 4.403, 12.51], [7.413, 3.027, 19.37], [0.21, 2.732, 19.212], [7.194, 1.781, 23.016], [5.452, 9.614, 24.117], [7.096, 7.017, 20.958], [3.908, 9.626, 20.752], [5.447, 0.372, 22.534], [7.19, 5.658, 24.494], [7.199, 7.032, 23.021], [3.696, 0.406, 24.49], [1.94, 2.893, 22.736], [8.948, 0.372, 22.53], [1.936, 5.621, 22.538], [4.131, 4.46, 20.772], [8.877, 1.664, 19.002], [1.781, 4.049, 19.611], [0.26, 6.626, 20.794], [0.193, 5.654, 24.498], [1.951, 9.615, 24.122], [7.202, 1.645, 20.941], [8.941, 2.9, 22.728], [2.874, 1.52, 11.951], [9.921, 8.426, 15.904], [3.225, 8.214, 14.608], [7.37, 0.283, 17.061], [8.419, 9.919, 17.195], [9.902, 3.12, 16.138], [0.017, 3.214, 17.337], [10.075, 7.796, 14.708], [1.967, 1.375, 15.72], [2.468, 8.116, 18.094], [-0.184, 2.253, 15.17], [5.593, 1.969, 18.923], [4.259, 6.498, 15.871], [3.199, 0.246, 11.602], [4.178, 0.257, 15.726], [3.271, 9.742, 12.52], [7.74, 4.456, 16.41], [2.017, 9.203, 18.814], [5.452, 3.154, 13.037], [5.188, 9.817, 18.673], [5.36, 4.799, 21.212], [0.868, 1.414, 14.92], [3.15, 2.681, 12.583], [3.527, 7.622, 15.79], [2.001, 6.916, 18.671], [2.346, 3.764, 12.322], [7.185, 3.948, 17.618], [0.261, 8.169, 16.927], [3.231, 1.156, 16.137], [8.817, 3.893, 15.82]]}, "run_times": ["melt and quench of 2 cells with the learned potential PET-MAD, 64 runs (174 atoms): 2,327 to 4,877 s each on 4 vCPUs (AMD EPYC, Intel Xeon).", "r²SCAN relaxation, 128 runs (174 atoms): 106 to 581 s each on 16 vCPUs (AMD EPYC, Intel Xeon).", "HSE06 single point, 4 runs (174 atoms): 406 to 969 s each on 16 vCPUs (AMD EPYC, Intel Xeon)."]}